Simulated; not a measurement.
{"formula": "BaAu2P4", "space_group": "Fddd", "property": "point defect", "of": {"defect": "S on P's site"}, "method": {"name": "HSE06 supercell at one k-point, with the atoms held where r²SCAN left them after a search in PBEsol, and corrected for its size", "program": "VASP 6.6.1, with our DFT code for the band gap and the permittivities, and pydefect 0.10.1 for the correction", "known_error": "Twenty donors' levels were 0.13 eV from measured ones on average, but the eight deeper than 0.1 eV were 0.3 off and the worst 1.2."}, "notes": ["Charges from +1 to −1 were calculated, in a supercell of 56 atoms whose images lie 11.1 Å apart. There, at one mean-value k-point, away from Γ, VASP relaxed eight defect structures with PBEsol, and then, with r²SCAN, the best at each charge that the defect held. A relaxation stops, often at its first step in the second functional, once it is predicted to gain under 4 meV more in the first or 8 meV in the second, and that gain is counted. One that runs out of steps may have up to 50 meV left. The size correction (after Kumagai and Oba) uses a static permittivity of 14 to 24 by axis.", "Only the nearest neighbours are listed, so longer bonds may be left out.", "A shallow level's depth isn't the hybrid's own, since the model takes its mass and permittivity from the study in r²SCAN."], "caution": "Some of these results are doubtful; see the notes after them.", "structure": {"origin_choice": 2, "cell": {"a": 6.456, "b": 9.061, "c": 22.313}, "sites": [["Ba", "8a", 0.125, 0.125, 0.125], ["Au", "16g", 0.125, 0.125, 0.2892], ["P", "32h", 0.0638, 0.0116, 0.546]], "relaxed_in": "r²SCAN", "starting_structure": "a measured one from the Crystallography Open Database"}, "values": {"host_band_gap_eV": 0.69, "stable_charges": [1, 0], "transition_levels": [{"charges": "+1/0", "above_valence_band_eV": 0.67, "below_conduction_band_eV": 0.01, "kind": "shallow donor"}]}, "ground_state": {"method": "r²SCAN", "program": "our DFT code", "energy_above_hull_meV_per_atom": 0, "magnetic_order": "none"}, "notes_on_the_results": {"notes": ["VASP then ran HSE06 on three of the defect's structures and on the perfect cell, with the atoms held. Those are the states that were stable in r²SCAN or might become so, and the hybrid hasn't tested any other charge. The valence-band top is the perfect cell's highest level, moved by r²SCAN's step from its k-point to the true top, and the gap of 0.7 eV is HSE06's by our DFT code. These values leave out spin–orbit coupling, which widens the ground state's gap by 0.05 eV.", "As the Fermi level rises through the gap, the defect's charge goes from +1 to 0. (+1/0) is shallow: no deeper state of its electron was found, and a hydrogen-like model with a calculated band mass of 0.33 free-electron masses binds it by roughly 0.012 eV. No negative state was found to be stable in the gap (though the crossing (+1/−1) lies only 0.13 eV inside the conduction band).", "Counting from the valence-band top, the study from r²SCAN's energies, in the same gap, has (+1/0) shallow, about 0.012 eV from the conduction-band bottom by a hydrogen-like model.", "At a charge of +1, it has 2 P at 2.15 to 2.22 Å and 1 Au at 2.37 Å, where P had 2 P at 2.21 Å and 1 Au at 2.36 Å.", "In HSE06 some of the charge is in a band at a charge of 0, so that state is left out.", "These further numbers aren't settled. A state at a charge of 0 isn't counted, since some of the charge is in a band. If it is counted, then by HSE06's own states, at +1, 0 and −1, (+1/0) lies 0.06 eV inside the conduction band. The energy of so spread an electron depends on the cell. At its one k-point, the perfect crystal's lowest empty level lies 0.38 eV above the conduction-band bottom, and the electron gains up to 0.10 eV by exchange with itself.", "The remaining notes are on the crystal's structure and ground state.", "In r²SCAN, a gap as narrow as this crystal's is often half the real one, or less."]}, "run_times": {"this_property": ["Our DFT code, r²SCAN single point (14 atoms, 32 k-points): 8 s on 4 vCPUs (AMD EPYC).", "Our DFT code, HSE06 single point with band energies (14 atoms, 63 k-points, bands at 5 k-points): 3.9 min on 16 vCPUs (AMD EPYC).", "Our DFT code, r²SCAN single point with band energies (14 atoms, 72 k-points, bands at 4 k-points): 14 s on 4 vCPUs (AMD EPYC).", "Our DFT code, r²SCAN DFPT Γ-point phonons, permittivity and Born charges with their ground state (14 atoms, 96 k-points, 280-point k-mesh for the density and further k-points of its own for the field's response): 2.0 min on 16 vCPUs (AMD EPYC).", "Our DFT code, r²SCAN DFPT Γ-point phonons with their ground state (14 atoms, 297 k-points): 1.8 min on 16 vCPUs (AMD EPYC).", "pydefect, finite-size charge corrections, 12 runs: 2 to 3 s each on 4 vCPUs, summing to 30 s.", "Its runs, timed or not, include those on the perfect crystal, and the semilocal search for the defect's structures."]}}